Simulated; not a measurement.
{"formula": "Ba2TmCu3O6", "space_group": "P4/mmm", "property": "phonon spectrum", "method": {"name": "harmonic phonons by finite displacements in r²SCAN", "program": "Our DFT code for the forces and phonopy 4.13 for the interpolation, with our own scripts for the force constants and sums", "known_error": "In our tests of r²SCAN on magnetic insulators, mostly with a U, the highest optical frequency at Γ, without any longitudinal shift, was typically 1% from the measured one and at worst 35% (17 crystals), and the entropy, which lacks the spins' part, up to 22% too low (4)."}, "notes": ["The force constants are from frozen waves at 8 distinct wavevectors, on a superlattice that is at least 10 Å across. The softest waves were calculated again with more k-points.", "The sums over the modes are given whether or not the crystal survives to each temperature, and leave out anharmonicity, thermal expansion and the spins' part.", "The sums also lack the part of the 4f electrons that are held in the core.", "An instability between the calculated wavevectors could be missed, as could a weak one to a uniform strain.", "The Debye temperature is that of a Debye spectrum with the same mean frequency, and can lie far from the usual one, which rests on the sound waves.", "The dispersion's lines are in the reciprocal axes of the conventional cell, and run from Γ up to the wave that doubles the primitive cell. A point with * is interpolated, which is least sure for the lowest branches, and can make a real mode imaginary. Without the LO–TO splitting, its longitudinal modes may be too low at ζ = 0, and any interpolated point is less sure.", "Our tests of these vibrations against measurement had no crystal with a partly filled 4f shell in the core.", "The remaining notes are on the crystal's structure and ground state.", "Tm is calculated as trivalent, with its 4f electrons held in the core, so their moment and levels are left out. Its PAW file is pslibrary's, regenerated with an added f projector that was set by agreement with VASP.", "Tm's empty 4f level may really lie below the conduction band, and narrow the gap.", "r²SCAN can choose the wrong magnetic order, or give one to a crystal that really has none."], "caution": "Some of these results are doubtful; see the notes after them.", "structure": {"cell": {"a": 3.826, "c": 11.885}, "sites": [["Ba", "2g", 0, 0, 0.3048], ["Tm", "1a", 0, 0, 0], ["Cu", "1d", 0.5, 0.5, 0.5], ["Cu", "2h", 0.5, 0.5, 0.1313], ["O", "2h", 0.5, 0.5, 0.3487], ["O", "4i", 0, 0.5, 0.1171]], "relaxed_in": "r²SCAN", "starting_structure": "a calculated one from the Open Quantum Materials Database"}, "values": {"has_imaginary_modes": null, "highest_frequency_cm-1": 645, "optical_frequencies_at_gamma_cm-1": [52, 52, 65, 65, 88, 114, 114, 118, 131, 134, 134, 136, 149, 149, 166, 178, 184, 184, 249, 249, 321, 337, 337, 352, 371, 371, 438, 576, 608, 608, 616, 616, 630], "frequencies_at_zone_boundary_cm-1": {"A": [20, 82, 88, 91, 91, 99, 118, 118, 124, 124, 124, 125, 125, 149, 154, 198, 202, 202, 218, 218, 255, 255, 308, 308, 308, 308, 337, 337, 426, 454, 466, 509, 543, 593, 609, 628], "M": [20, 75, 92, 92, 96, 96, 117, 117, 122, 122, 123, 126, 126, 147, 158, 198, 198, 198, 222, 222, 254, 254, 308, 308, 308, 308, 336, 336, 426, 454, 466, 509, 544, 589, 620, 621], "Z": [22, 22, 39, 39, 45, 70, 71, 71, 114, 114, 124, 127, 134, 134, 149, 149, 163, 168, 178, 184, 184, 249, 249, 337, 337, 340, 352, 371, 371, 436, 570, 608, 608, 616, 616, 642], "R": [67, 67, 72, 74, 94, 96, 111, 112, 113, 114, 125, 150, 156, 163, 189, 193, 193, 220, 261, 272, 272, 277, 298, 310, 326, 346, 354, 381, 382, 450, 541, 557, 571, 590, 603, 608], "X": [71, 73, 74, 78, 91, 95, 96, 110, 112, 117, 127, 149, 158, 166, 184, 187, 195, 219, 262, 272, 272, 283, 306, 310, 319, 346, 354, 378, 384, 450, 545, 548, 578, 590, 603, 605]}, "dispersion_cm-1": {"(ζ, 0, 0)": {"ζ = 0": [0, 0, 0, 52, 52, 65, 65, 88, 114, 114, 118, 131, 134, 134, 136, 149, 149, 166, 178, 184, 184, 249, 249, 321, 337, 337, 352, 371, 371, 438, 576, 608, 608, 616, 616, 630], "ζ = 1/4*": [41, 56, 64, 71, 81, 88, 104, 112, 117, 117, 127, 129, 145, 147, 160, 166, 185, 205, 212, 220, 239, 263, 287, 297, 330, 345, 364, 375, 383, 427, 563, 577, 595, 597, 607, 618], "ζ = 1/2": [71, 73, 74, 78, 91, 95, 96, 110, 112, 117, 127, 149, 158, 166, 184, 187, 195, 219, 262, 272, 272, 283, 306, 310, 319, 346, 354, 378, 384, 450, 545, 548, 578, 590, 603, 605]}, "(ζ, ζ, 0)": {"ζ = 0": [0, 0, 0, 52, 52, 65, 65, 88, 114, 114, 118, 131, 134, 134, 136, 149, 149, 166, 178, 184, 184, 249, 249, 321, 337, 337, 352, 371, 371, 438, 576, 608, 608, 616, 616, 630], "ζ = 1/4": [62, 78, 78, 84, 92, 97, 106, 114, 115, 117, 125, 131, 142, 150, 179, 190, 204, 211, 230, 244, 247, 255, 288, 298, 298, 303, 344, 378, 410, 466, 512, 522, 556, 600, 632, 641], "ζ = 1/2": [20, 75, 92, 92, 96, 96, 117, 117, 122, 122, 123, 126, 126, 147, 158, 198, 198, 198, 222, 222, 254, 254, 308, 308, 308, 308, 336, 336, 426, 454, 466, 509, 544, 589, 620, 621]}, "(0, 0, ζ)": {"ζ = 0": [0, 0, 0, 52, 52, 65, 65, 88, 114, 114, 118, 131, 134, 134, 136, 149, 149, 166, 178, 184, 184, 249, 249, 321, 337, 337, 352, 371, 371, 438, 576, 608, 608, 616, 616, 630], "ζ = 1/4*": [13, 13, 29, 46, 46, 68, 68, 81, 114, 114, 122, 128, 134, 134, 149, 149, 152, 167, 178, 184, 184, 249, 249, 330, 337, 337, 352, 371, 371, 437, 573, 608, 608, 616, 616, 636], "ζ = 1/2": [22, 22, 39, 39, 45, 70, 71, 71, 114, 114, 124, 127, 134, 134, 149, 149, 163, 168, 178, 184, 184, 249, 249, 337, 337, 340, 352, 371, 371, 436, 570, 608, 608, 616, 616, 642]}}, "density_of_states": {"bin_width_cm-1": 40, "percent_of_modes": [1, 8, 17, 13, 7, 7, 9, 7, 6, 4, 2, 2, 2, 3, 4, 6, 0]}, "mean_frequency_cm-1": 263, "mean_frequency_by_element_cm-1": {"Ba": 102, "Tm": 119, "Cu": 207, "O": 370}, "debye_temperature_of_the_mean_frequency_K": 505, "widest_gap_cm-1": 0, "zero_point_energy_meV_per_atom": 49.0, "vibrational_free_energy_meV_per_atom": {"50 K": 49, "100 K": 46, "200 K": 31, "298 K": 8, "600 K": -103, "1000 K": -308}, "vibrational_entropy_J_per_K_mol_atoms": {"50 K": 2.6, "100 K": 8.4, "200 K": 18.9, "298 K": 26.8, "600 K": 42.7, "1000 K": 55.1}, "isochoric_heat_capacity_J_per_K_mol_atoms": {"50 K": 5.4, "100 K": 11.7, "200 K": 18.3, "298 K": 21.2, "600 K": 23.8, "1000 K": 24.5}, "isochoric_specific_heat_at_298_K_J_per_g_K": 0.348, "mean_on_site_force_constant_N_per_m": {"Ba": 94, "Tm": 164, "Cu": 229, "O": 152}, "rms_displacement_along_one_axis_at_298_K_Å": null, "rms_displacement_along_one_axis_at_0_K_Å": null, "rms_displacement_by_axis_at_298_K_Å": null}, "ground_state": {"method": "r²SCAN", "program": "our DFT code", "energy_above_hull_meV_per_atom": 0, "magnetic_order_without_4f_moments": "antiferromagnetic"}, "notes_on_the_results": {"notes": ["Those differ slightly, which adds to the error of any difference between the runs, and can by itself fail a check.", "With so small a gap the electrons are smeared by 0.15 eV, as a metal's are, which can put some of them across it.", "The band gap in r²SCAN is too small for Born charges, so the LO–TO splitting is left out near Γ, and the top of each band of modes may be too low. So may the highest frequency, and any gap between the bands may be too wide or not be real.", "The zone's boundary is listed only where a wave doubles the cell. The softest mode there has 100% of its kinetic energy on O, and moves the atoms mostly perpendicular to c. O moves furthest.", "The spectrum has no gap wider than 6 cm⁻¹.", "A mode at Γ or on the zone's boundary is too soft, beside the calculation's noise, to be sure of its frequency or that it's real, so the displacements are unsettled and may be far off, and the sums at 50 to 200 K are less sure than the rest.", "The forces are those of its calculated antiferromagnetic order at 0 K.", "The remaining notes are on the crystal's structure and ground state.", "Without a U, the gap in r²SCAN of a compound with moments on an open d shell can be several times too narrow."]}, "run_times": {"this_property": ["Our DFT code, r²SCAN single point, 55 runs (spin-polarised): from 67 s (24 atoms, 512 k-points) to 21 min (48 atoms, 256 k-points) on 16 vCPUs (Intel Xeon), summing to 9.7 h.", "Our DFT code, r²SCAN single point, 9 runs (48 atoms, 400 k-points, spin-polarised): 8.6 to 18 min each on 32 vCPUs (Intel Xeon), summing to 1.7 h.", "Our DFT code, r²SCAN single point (24 atoms, 800 k-points, spin-polarised): 77 min on 16 vCPUs (Intel Xeon).", "phonopy, phonon spectrum and thermal properties from given force constants (12 atoms): 1 s on 4 vCPUs (AMD EPYC).", "phonopy, phonon density of states from given force constants (12 atoms): 1 s on 4 vCPUs (AMD EPYC).", "phonopy, phonon dispersion from given force constants (12 atoms): 2 s on 4 vCPUs (AMD EPYC).", "Together these used 231 vCPU-hours."]}}